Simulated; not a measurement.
{"formula": "LaFeGa4", "space_group": "Pmma", "property": "orbital make-up of the electronic states", "method": {"name": "r²SCAN, with Löwdin's projections of the states", "program": "our DFT code", "known_error": "In our tests on 61 crystals, our DFT code and VASP agreed within 0.05 eV on a centre and 1 point on a share nine times in ten, but another choice of orbitals often changes a share by 10 to 60% of itself, and typically moves a centre by 0.1 eV, or by 0.3 for an early metal's d and 0.7 for a metal's p."}, "notes": ["Our DFT code projects the states on free atoms' orbitals, made orthogonal by Löwdin's method, and our own script averages over energy, so counts and shares are approximate.", "A shell's centre is the mean energy of the middle 80% of its filled states, over all its element's atoms, and its marks are the means around their 10% and 90% points. Its count includes its share of the bonds, so a formally empty shell has one too.", "Energies are from the Fermi level, and states are counted down to −12 eV, or −17 for La 5d, Ga 4s and Ga 4p. A shell may have gaps between its marks, so its centre is a mean and needn't be a level. Weight in a distant band can pull a mark far out, and the centre too.", "Densities of states are of both spins, and are converged to about 5%, except beside narrow peaks and in dips. Those at the Fermi level are averaged over about 0.1 eV, so beside a steep edge they take in its tail.", "The rest of the states lies in shells that aren't named, such as most elements' outer s, or in no orbital, as between the atoms. Most metals' empty p shells aren't projected on, so their neighbours' counts and shares take in part of that weight.", "The d shell of La is wide enough to take in part of the neighbours' states, so its weight in the filled states and at the Fermi level can be too high.", "The f shell of La is empty in the free atom, so its count is mixed in from other states, and its weight in the filled states and at the Fermi level depends much on the projection.", "The remaining notes are on the crystal's structure and ground state.", "r²SCAN puts the magnetic metals Cr, Fe and Co too low in energy beside many of their compounds, so one that has been made can seem unstable, most of all where that element is among its competing phases.", "r²SCAN can give a metal moments that are too large, or that the real one lacks, and can choose the wrong order."], "values": {"filled_shells": {"La 5d": {"electrons_per_atom": 2.3, "centre_eV": -2.56, "lower_mark_eV": -6.7, "upper_mark_eV": -0.5}, "La 4f": {"electrons_per_atom": 0.2, "centre_eV": -1.48, "lower_mark_eV": -4.4, "upper_mark_eV": -0.2}, "Fe 3d": {"electrons_per_atom": 6.9, "centre_eV": -2.12, "lower_mark_eV": -3.8, "upper_mark_eV": -0.5}, "Ga 4s": {"electrons_per_atom": 1.1, "centre_eV": -6.28, "lower_mark_eV": -9.7, "upper_mark_eV": -2.5}, "Ga 4p": {"electrons_per_atom": 2.0, "centre_eV": -3.34, "lower_mark_eV": -8.2, "upper_mark_eV": -0.8}}, "states_at_the_fermi_level_per_eV_per_atom": 0.39, "mean_states_per_eV_per_atom_in_ranges_from_the_fermi_level": {"−1.5 to 0 eV": 0.61, "−0.3 to 0 eV": 0.48, "0 to 0.3 eV": 0.39, "0 to 1.5 eV": 0.51}, "shares_at_the_fermi_level_percent": {"Fe 3d": 46, "Ga 4p": 28, "La 5d": 13, "La 4f": 4, "Ga 4s": 4, "the rest": 4}, "states_at_the_fermi_level_per_eV_per_atom_of_its_element": {"La 5d": 0.31, "La 4f": 0.096, "Fe 3d": 1.07, "Ga 4s": 0.024, "Ga 4p": 0.16}}, "structure": {"cell": {"a": 7.657, "b": 4.104, "c": 7.02}, "sites": [["La", "2e", 0.25, 0, 0.3705], ["Fe", "2e", 0.25, 0, 0.8116], ["Ga", "2a", 0, 0, 0], ["Ga", "2f", 0.25, 0.5, 0.0405], ["Ga", "4j", 0.0728, 0.5, 0.6969]], "relaxed_in": "r²SCAN", "starting_structure": "a calculated one from the Alexandria database"}, "ground_state": {"method": "r²SCAN", "program": "our DFT code", "energy_above_hull_meV_per_atom": 107, "magnetic_order": "antiferromagnetic"}, "notes_on_the_results": {"notes": ["Within 1.5 eV of the Fermi level the density of states, per eV and atom and averaged over about 0.1 eV, is highest (0.88) at −1.15 eV. It stays above half of that from −2.28 to −0.12 eV, which reaches beyond those 1.5 eV. Within 1.5 eV of the Fermi level it is lowest (0.27) at +0.40 eV."]}, "run_times": {"this_property": ["Our DFT code, r²SCAN single point with density of states (24 atoms, 5×5×5 k-mesh, 720-point k-mesh for the density of states, spin-polarised): 2.4 min on 16 vCPUs (AMD EPYC)."]}}